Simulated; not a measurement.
{"formula": "FeSiO3", "space_group": "Pbca", "property": "relaxed structure and ground state", "method": {"name": "r²SCAN", "program": "dft", "in_general": "The crystal is relaxed with density functional theory in a plane-wave PAW code, using r²SCAN, a meta-GGA functional, with spin. DFT starts from a learned potential's guess (PET-MAD or PET-OMat) where that lies near the starting structure, and from the starting structure too where the guess goes far. A few collinear magnetic orders are tried wherever a moment survives, and the relaxation keeps the starting symmetry unless such an order lowers it. All this is at 0 K, for perfectly ordered crystals, without zero-point energy, spin–orbit coupling, a Hubbard U or long-range dispersion forces."}, "structure": {"cell": {"a": 5.241, "b": 18.512, "c": 9.028}, "sites": [["Fe", "8c", 0.1257, 0.1251, 0.1571], ["Fe", "8c", 0.1178, 0.123, 0.5037], ["Si", "8c", 0.0573, 0.7237, 0.6607], ["Si", "8c", 0.2162, 0.026, 0.8333], ["O", "8c", 0.0477, 0.6891, 0.1603], ["O", "8c", 0.0634, 0.6846, 0.5013], ["O", "8c", 0.0778, 0.5519, 0.7047], ["O", "8c", 0.1752, 0.1943, 0.7351], ["O", "8c", 0.1938, 0.5648, 0.9835], ["O", "8c", 0.218, 0.562, 0.331]], "relaxed_in": "r²SCAN", "starting_structure": "a measured one from the Crystallography Open Database", "before_relaxation": {"space_group": "Pbca", "cell": {"a": 5.239, "b": 18.417, "c": 9.073}, "sites": [["Fe", "8c", 0.1259, 0.1242, 0.1539], ["Fe", "8c", 0.1338, 0.1223, 0.5145], ["Si", "8c", 0.0486, 0.7276, 0.661], ["Si", "8c", 0.211, 0.0268, 0.8346], ["O", "8c", 0.039, 0.6847, 0.166], ["O", "8c", 0.06, 0.6881, 0.5039], ["O", "8c", 0.084, 0.5523, 0.7027], ["O", "8c", 0.182, 0.1977, 0.736], ["O", "8c", 0.193, 0.567, 0.9804], ["O", "8c", 0.215, 0.5611, 0.3374]]}}, "values": {"volume_Å3_per_atom": 10.95, "density_g_per_cm3": 4.0, "formation_energy_eV_per_atom": -2.315, "cohesive_energy_eV_per_atom": 5.89, "band_gap_eV": 0.97, "least_direct_gap_eV": 1.0, "magnetic_order": "antiferromagnetic", "net_spin_moment_μB_per_formula_unit": 0.0, "largest_atomic_spin_moment_μB": 3.47}, "measured": ["Measured at an unlisted temperature: a = 5.239 Å, b = 18.417 Å and c = 9.073 Å (Hugh-Jones et al., Physics and Chemistry of Minerals, 1997; COD 9006422). That crystal was made under high pressure. The relaxed volume is 0.1% larger. In the measured cell, the relaxed fractional coordinates put every atom within 0.13 Å of its measured place."], "notes_on_the_results": {"notes": ["Relaxed FeSiO₃: space group Pbca, 80 atoms in the primitive cell, 10.95 Å³ per atom, 4.00 g/cm³", "Neighbours: Fe1 has 6 O at 2.06 to 2.22 Å [FeO₆ octahedron, angles 84 to 97°]. Fe2 has 6 O (4 at 1.96 to 2.11 and 2 at 2.49 to 2.75 Å) [1 more O at 3.12 Å]. Si1 and Si2 have 4 O at 1.61 to 1.66 Å [SiO₄ tetrahedron, angles 101 to 117°]. O1 and O6 have 1 Si at 1.61 to 1.63 Å and 3 Fe at 2.08 to 2.22 Å. O2 and O5 have 1 Si at 1.61 Å and 2 Fe at 1.96 to 2.14 Å. O3 and O4 have 2 Si at 1.63 to 1.66 Å (132 to 139° apart) and 1 Fe at 2.49 to 2.75 Å. The shortest Fe–Si distance is 2.90 Å, Fe–Fe 2.96 Å and Si–Si 3.02 Å.", "Formation energy: −2.315 eV per atom, from ferromagnetic bcc Fe (space group Im-3m), Si (space group Fd-3m) and O₂ molecules.", "Magnetism: antiferromagnetic, with no net moment. Spins are parallel out to 3.13 Å, and opposed in all of the Fe2–Fe2 pairs at 4.72 Å and in all of the Fe1–Fe2 pairs at 4.86 Å. The spins form alternating (010) layers, 4.7 Å apart. The moments within atomic spheres, whose radii are about 0.4 of each atom's shortest bond and so grow with it, are Fe1 ±3.47, Fe2 ±3.28, O1 ±0.10, O2 ±0.09, O5 ±0.08, O6 ±0.10 μB.", "This is the lowest state found from 82 collinear starts. On the structure relaxed from parallel spins, rougher runs with fewer k-points give the states these energies in meV per Fe, by the share of pairs that are opposed: this order (none of Fe1–Fe2 at 2.96 Å, all of Fe2–Fe2 at 4.72 Å, all of Fe1–Fe2 at 4.86 Å and none of Fe2–Fe2 at 5.16 Å), −2.5; none of Fe1–Fe2 at 2.96 Å, half of Fe2–Fe2 at 4.72 Å, half of Fe1–Fe2 at 4.86 Å and all of Fe2–Fe2 at 5.16 Å, −1.5; none of Fe1–Fe2 at 2.96 Å, none of Fe2–Fe2 at 4.72 Å, all of Fe1–Fe2 at 4.86 Å and none of Fe2–Fe2 at 5.16 Å, −1.4; parallel, 0; all of Fe1–Fe2 at 2.96 Å, none of Fe2–Fe2 at 4.72 Å, all of Fe1–Fe2 at 4.86 Å and none of Fe2–Fe2 at 5.16 Å, +43. With the full k-points, and relaxed only where that promised a gain, this state lies 2.5 meV per Fe below parallel spins. Relaxing this order promised next to no gain, so its structure is the one to which the parallel start relaxed. The list leaves out further states, from −1.3 up.", "Band gap (r²SCAN): 0.97 eV, indirect, from Γ to a point near k = (0.33, 0, 0.5). The least direct gap is 1.00 eV, at Γ. Here k is in the reciprocal axes of the conventional cell."]}, "run_times": {"this_calculation": ["The learned potential PET-OMat, first guess at the structure, which DFT may not use (80 atoms): 17 s on 4 vCPUs (AMD EPYC).", "r²SCAN single point, 89 runs: from 13 s (80 atoms, 18 k-points, light settings) to 4.2 min (80 atoms, 18 k-points, spin-polarised, light settings) on 16 vCPUs, summing to 1.7 h.", "r²SCAN relaxation (80 atoms, 24 k-points, spin-polarised, 10 steps): 2.7 min on 16 vCPUs (AMD EPYC).", "r²SCAN single point with band energies, 2 runs (80 atoms, 40 k-points, spin-polarised): 5.7 min (bands at 27 k-points) and 7.0 min (bands at 73 k-points) on 16 vCPUs.", "Together these used 32 vCPU-hours."]}}